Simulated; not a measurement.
{"formula": "LaOS", "space_group": "Cmce", "property": "electronic permittivity and Born charges", "method": {"name": "HSE06 perturbation theory, with the ions held, on the structure from r²SCAN", "program": "dft", "known_error": "In our tests of HSE06 on 19 crystals without moments, the electronic permittivity was typically 2% from the measured one, and at worst 35% too low."}, "notes": ["The indices and the reflectance, at normal incidence, hold well below the gap and above the vibrations, and the polarisability is by Clausius and Mossotti's relation. A single permittivity is a mean over directions, and the single index and the reflectance follow from the mean electronic permittivity. The principal indices are listed lowest first, and the birefringence is their spread.", "Tensors have x along a and y in the plane of a and b, and a Born tensor is that of the atom at its site's listed position, with a row for each direction of the field.", "The structure's stability wasn't tested in HSE06.", "The remaining notes are on the crystal's structure and ground state.", "The gap in r²SCAN is typically 20 to 30% too narrow, by our tests."], "values": {"electronic_permittivity": 5.0, "refractive_index": 2.24, "principal_refractive_indices": [2.086, 2.307, 2.31], "birefringence": 0.224, "reflectance_below_the_gap": 0.146, "electronic_polarisability_Å3_per_formula_unit": 8.01, "electronic_permittivity_tensor": [[4.35, 0, 0], [0, 5.32, 0], [0, 0, 5.33]], "born_charges_e": [{"site": "La", "mean": 4.13, "tensor": [[3.94, 0, 0], [0, 4.22, 0.27], [0, -0.1, 4.23]]}, {"site": "O", "mean": -2.79, "tensor": [[-2.52, 0, -0.13], [0, -2.93, 0], [-0.14, 0, -2.92]]}, {"site": "S", "mean": -1.34, "tensor": [[-1.42, 0, 0], [0, -1.3, 0.56], [0, 0.57, -1.31]]}]}, "structure": {"cell": {"a": 13.27, "b": 5.95, "c": 5.945}, "sites": [["La", "8d", 0.1612, 0, 0], ["O", "8e", 0.25, 0.2442, 0.25], ["S", "8f", 0, 0.1247, 0.625]], "relaxed_in": "r²SCAN", "starting_structure": "a calculated one from the Materials Project"}, "ground_state": {"method": "r²SCAN", "program": "dft", "energy_above_hull_meV_per_atom": 0, "magnetic_order": "none"}, "notes_on_the_results": {"notes": ["The remaining notes are on the crystal's structure and ground state.", "The crystal's relaxation began in space group Pbcm with 24 atoms in the primitive cell, and ended within 0.03 Å of the higher symmetry of space group Cmce."]}, "run_times": {"this_property": ["HSE06 single point (12 atoms, 3×3×3 k-mesh): 21 s on 16 vCPUs (AMD EPYC).", "HSE06 DFPT permittivity and Born charges with their ground state (12 atoms, 3×3×3 k-mesh, 4×4×4 k-mesh for the field's response in a reduced basis, 6×6×6 k-mesh for the sum of the electric susceptibility, 2×2×2 k-mesh for the exact exchange in that response): 17 min on 32 vCPUs (AMD EPYC).", "Together these used 9.1 vCPU-hours."]}}